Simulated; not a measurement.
{"formula": "Li2Ti2NiPdGa2", "space_group": "P-4m2", "property": "relaxed structure and formation energy", "method": {"name": "r²SCAN", "program": "dft", "known_error": "On alloys and other crystals with few anions or none in our tests, it missed measured formation enthalpies by 0.05 eV per atom and volumes by 1.5% on average. Its competing phases and elements may have used any of our builds. Put on one zero, their energies agreed within 0.13 meV per atom in nine of ten, but about one magnetic run in fifty ended in another state."}, "notes": ["A learned potential took the relaxation's first steps, and DFT finished it. No distortion of lower symmetry was looked for, except any that an order of spins or orbitals brings, so the crystal may be unstable against one.", "The hull is built from a list of measured and predicted phases of these elements, in the same method. Most of those were relaxed by a learned potential and then loosely by DFT, which in a few left the potential's cell as it was.", "In our tests the cohesive energies of 22 transition metals missed by 0.4 eV per atom on average, and a compound carries its elements' errors in proportion.", "A label such as Li1 counts that element's sites, in the structure's order.", "Our list of phases has no other structure of this formula, so none was compared.", "In an intermetallic compound, boride, carbide or silicide of a transition metal, the gap in r²SCAN can be too wide as well as too narrow."], "caution": "Some of these results are doubtful; see the notes after them.", "structure": {"cell": {"a": 4.21, "c": 6.022}, "sites": [["Li", "1a", 0, 0, 0], ["Li", "1c", 0.5, 0.5, 0.5], ["Ti", "2g", 0, 0.5, 0.2376], ["Ni", "1b", 0.5, 0.5, 0], ["Pd", "1d", 0, 0, 0.5], ["Ga", "2g", 0, 0.5, 0.7596]], "relaxed_in": "r²SCAN", "before_relaxation": {"source": "a calculated one from the Open Quantum Materials Database", "space_group": "P-4m2", "cell": {"a": 4.24, "c": 6.026}, "sites": [["Li", "1a", 0, 0, 0], ["Li", "1c", 0.5, 0.5, 0.5], ["Ti", "2g", 0, 0.5, 0.2382], ["Ni", "1b", 0.5, 0.5, 0], ["Pd", "1d", 0, 0, 0.5], ["Ga", "2g", 0, 0.5, 0.7596]]}}, "values": {"formation_energy_eV_per_atom": -0.546, "energy_above_hull_meV_per_atom": 5, "cohesive_energy_eV_per_atom": 3.92, "band_gap_eV": 0.63, "gap_is_direct": false, "least_direct_gap_eV": 0.98, "density_g_per_cm3": 6.44, "volume_Å3_per_atom": 13.34, "magnetic_order": "none", "dimensions_of_bonding": 3, "is_polar": false, "nearest_neighbours_Å": {"Li–Ga": 2.55, "Li–Ti": 2.55, "Ti–Ni": 2.55, "Pd–Ga": 2.62}, "neighbours": {"Li1": "4 Ti at 2.55 Å, 4 Ga at 2.55 Å, 4 Ni at 2.98 Å and 2 Pd at 3.01 Å", "Li2": "4 Ga at 2.62 Å, 4 Ti at 2.63 Å, 4 Pd at 2.98 Å and 2 Ni at 3.01 Å", "Ti": "4 Li (2 at 2.55 and 2 at 2.63 Å), 2 Ni at 2.55 Å, 2 Pd at 2.63 Å and 5 Ga (1 at 2.88 and 4 at 2.98 Å)", "Ni": "4 Ti at 2.55 Å, 4 Ga at 2.55 Å and 6 Li (4 at 2.98 and 2 at 3.01 Å)", "Pd": "4 Ga at 2.62 Å, 4 Ti at 2.63 Å and 6 Li (4 at 2.98 and 2 at 3.01 Å)", "Ga": "4 Li (2 at 2.55 and 2 at 2.62 Å), 2 Ni at 2.55 Å, 2 Pd at 2.62 Å and 5 Ti (1 at 2.88 and 4 at 2.98 Å)"}, "lowest_mixture_of_other_formulas": [{"formula": "LiTiNiGa", "space_group": "F-43m", "share_of_atoms": 0.5, "formation_energy_eV_per_atom": -0.505, "structure_is_from": "OQMD"}, {"formula": "LiTiPdGa", "space_group": "F-43m", "share_of_atoms": 0.5, "formation_energy_eV_per_atom": -0.599, "structure_is_from": "our own calculations"}], "energy_above_that_mixture_meV_per_atom": 5}, "notes_on_the_results": {"notes": ["With a gap as narrow as this crystal's, r²SCAN can put the wrong valley lowest, as it does in Ge.", "The formation energy is relative to bcc Li, ω-Ti (lower in r²SCAN than its usual form), ferromagnetic fcc Ni, fcc Pd (ferromagnetic in r²SCAN, unlike the real metal; the moments lower that metal by about 10 meV per Pd atom) and α-Ga.", "No moments survive from a start with parallel spins.", "The band gap is indirect, from a point near k = (0.32, 0, 0) to M. The least direct gap lies at Γ. Here k is in the reciprocal axes of the conventional cell."]}, "run_times": {"relaxation_and_ground_state": ["The learned potential PET-OMat, first guess at the structure, which DFT may not use (8 atoms): 6 s on 4 vCPUs (AMD EPYC).", "r²SCAN single point, 3 runs (8 atoms): from 16 s (96 k-points, spin-polarised) to 23 s (512 k-points) on 4 vCPUs (Intel Xeon), summing to 57 s.", "r²SCAN relaxation (8 atoms, 245 k-points, 5 steps): 15 s on 4 vCPUs (Intel Xeon).", "r²SCAN single point with band energies, 3 runs (8 atoms, 216 k-points): from 12 s (bands at 7 k-points) to 26 s (bands at 124 k-points) on 4 vCPUs (Intel Xeon), summing to 58 s.", "Together these used 9.1 vCPU-minutes."]}}